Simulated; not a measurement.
{"formula": "Mg5Se4S", "space_group": "Immm", "property": "pair of antisites", "of": {"defect": "S and Se on each other's sites", "charge": 0}, "method": {"name": "r²SCAN supercell, relaxed in a fixed cell", "program": "dft", "known_error": "It wasn't checked against measurement; in our tests larger cells changed it by up to 0.52 eV, and may change it by more where the two atoms aren't neighbours or leave their sites."}, "notes": ["Two nearby atoms of unlike elements, from among S and Se, were exchanged in a supercell of 60 atoms that repeats every 11.5 Å, and all atoms were relaxed in the fixed cell.", "Only the neutral defect was calculated, though in a crystal with a gap a charged one may cost less.", "An element's sites are numbered in the order in which the structure lists them.", "The remaining notes are on the crystal's structure and ground state.", "The gap in r²SCAN is typically 20 to 30% too narrow, by our tests."], "values": {"energy_to_exchange_two_nearby_atoms_eV": -0.02}, "structure": {"cell": {"a": 3.83, "b": 5.422, "c": 19.167}, "sites": [["Mg", "2a", 0, 0, 0], ["Mg", "4i", 0, 0, 0.2016], ["Mg", "4i", 0, 0, 0.4055], ["Se", "4j", 0.5, 0, 0.0991], ["Se", "4j", 0.5, 0, 0.302], ["S", "2d", 0.5, 0, 0.5]], "relaxed_in": "r²SCAN", "starting_structure": "a calculated one from the Alexandria database"}, "ground_state": {"method": "r²SCAN", "program": "dft", "energy_above_hull_meV_per_atom": 17, "magnetic_order": "none"}, "notes_on_the_results": {"notes": ["The cheapest pair is S–Se1 (3.82 Å), whose exchange takes −0.02 eV. Since that is below zero, the crystal is lower with some atoms exchanged than in this order.", "The mean distance to the atoms that were nearest to each site goes from 2.66 to 2.73 Å with Se on S's site (6 Mg) and from 2.72 to 2.65 Å with S on Se1's site (6 Mg).", "The crystal's gap in r²SCAN is 2.50 eV, and the swap leaves no level deep in it, and no free electrons or holes.", "A learned potential (PET-OMat) gave DFT its first guesses, and found no other low minimum by pushing the atoms around this pair, leaving aside any in which it goes back. Also relaxed: S–Se2 (3.79 Å), 0.02 eV higher. The relaxation kept any symmetry that the pair has, which may be all that stops its atoms from going back."]}, "run_times": {"this_property": ["The learned potential PET-OMat, relaxations of a supercell with an antisite pair (60 atoms, 2 defect positions): 24 s on 16 vCPUs (AMD EPYC).", "r²SCAN relaxation in a fixed cell, 3 runs (60 atoms, 8 k-points, 4 steps): 30 to 34 s each on 16 vCPUs (AMD EPYC), summing to 94 s.", "r²SCAN single point, 6 runs (60 atoms): from 35 s (8 k-points, spin-polarised) to 66 s (3×3×3 k-mesh) on 16 vCPUs (AMD EPYC), summing to 5.1 min.", "r²SCAN single point, 2 runs (10 atoms): 10 s (48 k-points) and 21 s (162 k-points) on 4 vCPUs (Intel Xeon).", "Together these used 1.9 vCPU-hours.", "Its runs, timed or not, include those on the perfect crystal."]}}